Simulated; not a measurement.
{"formula": "InAl2SnS6", "space_group": "C2/c", "property": "band gap", "method": {"name": "HSE06, without phonons or spin–orbit coupling, but for the values that name the coupling", "program": "dft", "known_error": "In our tests HSE06 closed several narrow gaps, of up to 0.3 eV, and an optical one of 0.75 eV. A zero can also be false where the real crystal has a lower symmetry."}, "notes": ["The calculation keeps the crystal's symmetry, so it could miss a gap that needs orbitals or charges to order, or atoms to pair."], "structure": {"cell": {"a": 12.193, "b": 11.488, "c": 6.459, "beta": 102.06}, "sites": [["In", "4e", 0, 0.2204, 0.25], ["Al", "8f", 0.1887, 0.0876, 0.8016], ["Sn", "4e", 0, 0.6012, 0.25], ["S", "8f", 0.1206, 0.4055, 0.1427], ["S", "8f", 0.1301, 0.2489, 0.6152], ["S", "8f", 0.1344, 0.0748, 0.1143]], "relaxed_in": "r²SCAN", "starting_structure": "a calculated one from the Alexandria database"}, "values": {"band_gap_eV": 0.0, "band_gap_with_spin_orbit_eV": 0.0}, "ground_state": {"method": "r²SCAN", "program": "dft", "energy_above_hull_meV_per_atom": 77, "band_gap_eV": 0.0, "band_gap_with_spin_orbit_eV": 0.0, "magnetic_order": "none"}, "notes_on_the_results": {"notes": ["The valence and conduction bands overlap, by at least 0.15 eV.", "When HSE06 is made self-consistent with spin–orbit coupling, any gap is still under 0.05 eV."]}, "run_times": {"this_property": ["HSE06 single point with band energies (20 atoms, 45 k-points, bands at 8 k-points): 28 s on 32 vCPUs (AMD EPYC).", "HSE06+SOC single point with band energies (20 atoms, 45 k-points, bands at 2 k-points): 4.8 min on 16 vCPUs (AMD EPYC).", "Together these used 92 vCPU-minutes."]}}